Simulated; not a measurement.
{"formula": "MgCuAu2", "space_group": "P4/mmm", "property": "plasma frequency and Fermi velocity", "method": {"name": "r²SCAN", "program": "The DFT code and BoltzTraP2 26.3.1", "known_error": "In our tests on 28 metals, its plasma frequencies missed the measured ones by 13% in the median and were mostly too high, most of all in the magnets Fe and FeSn, at 1.7 and 2.6 times the measured."}, "notes": ["BoltzTraP2 interpolated the bands from 729 irreducible k-points. The sums over the Fermi surface are at 300 K, without spin–orbit coupling. The plasma frequency is Drude's, unscreened. All electrons are taken to have one mean free path λ, which isn't calculated. Correlations that make electrons heavier are left out."], "structure": {"cell": {"a": 4.151, "c": 3.667}, "sites": [["Mg", "1a", 0, 0, 0], ["Cu", "1c", 0.5, 0.5, 0], ["Au", "2e", 0, 0.5, 0.5]], "relaxed_in": "r²SCAN", "starting_structure": "a calculated one from the Alexandria database"}, "values": {"plasma_frequency_eV": 8.49, "rms_fermi_velocity_1e5_m_per_s": 12.3, "resistivity_times_mean_free_path_1e-16_ohm_m2": 8.65, "lowest_plasma_frequency_eV": 7.64, "highest_plasma_frequency_eV": 8.89, "resistivity_times_mean_free_path_along_best_axis_1e-16_ohm_m2": 8.04, "resistivity_times_mean_free_path_along_worst_axis_1e-16_ohm_m2": 10.2}, "ground_state": {"method": "r²SCAN", "program": "dft", "energy_above_hull_meV_per_atom": 27, "magnetic_order": "none"}, "notes_on_the_results": {"notes": ["The plasma frequency is 8.89 eV in the ab plane and 7.64 along c, with a root mean square of 8.49. On their own k-mesh, these sums have 0.29 states per eV and atom at the Fermi level.", "The resistivity times λ is 8.04 × 10⁻¹⁶ Ω m² in the ab plane and 10.2 along c, with a harmonic mean of 8.65."]}, "run_times": {"this_property": ["r²SCAN single point with band energies, 5 runs (4 atoms, 686 k-points): from 8 s (bands at 120 k-points) to 19 s (bands at 729 k-points) on 4 vCPUs (AMD EPYC), summing to 75 s.", "BoltzTraP2, band interpolation and Boltzmann transport, 3 runs (4 atoms, 3 bands): from 8 s (120 irreducible k-points) to 9 s (729 irreducible k-points) on 4 vCPUs (AMD EPYC), summing to 25 s.", "Together these used 6.7 vCPU-minutes."]}}